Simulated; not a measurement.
{"formula": "Sr6In5Ga", "space_group": "Cmmm", "property": "optical response and colour of a metal", "method": {"name": "r²SCAN", "program": "dft", "known_error": "In our tests on 21 metals, its reflectance near 633 nm missed the measured one by 4 percentage points in the median, but by 19 to 28 in copper, TiN and AuAl₂, and in an earlier test by 38 in VN."}, "notes": ["The spectrum is that of independent particles, without local fields or spin–orbit coupling. The free electrons' damping isn't calculated, but taken as 0.1 eV. The transitions between bands are smeared by 0.1 eV, and their lifetimes, which would smooth peaks and dips, are left out.", "A reflectance is a flat surface's at normal incidence, and the colour is that of its mirror reflection in daylight. They and ε are means over polarisations. The film is free-standing and has that mean ε, and the sunlight is AM1.5G. The sphere is far smaller than the wavelength, and a value for a range is a mean over photon energy. The dip is the lowest clear local minimum from 390 to 750 nm, and its place is only rough.", "The lowest plasmon is taken as the first energy at which ε₁ rises through zero with an ε₂ under 2, or under 5 if that zero is sharp. The strongest peak of energy loss can lie far higher. Over 8 eV ε₁ often grazes zero, so the plasmon can be many eV wide, and another zero could have counted. Its energy hasn't been tested against measurement."], "structure": {"cell": {"a": 5.694, "b": 17.088, "c": 8.061}, "sites": [["Sr", "4k", 0, 0, 0.2575], ["Sr", "8n", 0, 0.3366, 0.2532], ["In", "2b", 0.5, 0, 0], ["In", "4i", 0, 0.168, 0], ["In", "4j", 0, 0.1702, 0.5], ["Ga", "2c", 0.5, 0, 0.5]], "relaxed_in": "r²SCAN", "starting_structure": "a calculated one from the Alexandria database"}, "values": {"unscreened_plasma_energy_of_free_electrons_eV": 5.34, "least_unscreened_plasma_energy_over_polarisations_eV": 5.2, "polarisation_of_plasmon_and_onset": "none, as they are those of the mean ε", "lowest_plasmon_eV": 10.12, "interband_onset_eV": null, "reflectance_percent": {"450 nm": 62, "550 nm": 51, "633 nm": 66, "650 nm": 67}, "permittivity_at_633_nm": {"ε1": -8.9, "ε2": 9.3}, "dip_in_reflectance": {"wavelength_nm": 550, "reflectance_percent": 51}, "interband_ε2": {"0.5 eV": 20, "0.75 eV": 14, "1 eV": 13, "1.25 eV": 19, "1.5 eV": 17, "2 eV": 8.3, "3 eV": 5.0, "5 eV": 4.4}, "plasmonic_quality_−ε1/ε2_at_633_nm": 0.96, "colour_CIELAB": {"L*": 79, "a*": 9, "b*": -6, "C*": 10}, "sunlight_absorbed_by_an_opaque_piece_percent": 33, "daylight_through_a_10_nm_film_percent": 39, "width_of_hyperbolic_range_eV": 0.0, "absorption_of_a_small_sphere_in_water_um2_per_um3": {"400 to 700 nm": 29, "700 to 1350 nm": 6.5}, "mean_interband_ε2_from_800_to_2500_nm": 16}, "ground_state": {"method": "r²SCAN", "program": "dft", "energy_above_hull_meV_per_atom": 43, "magnetic_order": "none"}, "notes_on_the_results": {"notes": ["The free electrons' plasma energy is 5.34 eV (5.4 along a, 5.4 along b and 5.2 along c). With the transitions between bands, the lowest plasmon lies at 10.12 eV, where the mean ε₁ rises through zero and ε₂, with the free electrons' part, is 0.33.", "Up to 8 eV, the mean ε₂ of the transitions between bands has local peaks of 19 at 1.3 eV, 11 at 2.4 eV and 5.0 at 5.2 eV. It is already over 1 at 0.3 eV, the lowest energy that is looked at, so no onset is given. A clear window, in which it stays under 1 just above the plasmon, is looked for only where the plasmon lies under 5 eV.", "Between 0.5 and 5 eV, a small sphere of it in water absorbs with its most prominent peak at 3.80 eV, where its cross-section for each volume is 100 μm² per μm³ and ε is −2.2 + 3.5i. The sphere's plasmon needs ε₁ near −3.5 and a small ε₂."]}, "run_times": {"this_property": ["r²SCAN single point with independent-particle optics (12 atoms, 160 k-points, 80-point k-mesh for the optics, 207 bands, k·p interpolation between the k-points): 3.1 min on 4 vCPUs (AMD EPYC)."]}}